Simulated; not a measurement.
{"formula": "NaNbO3", "space_group": "Pbcm", "property": "each d shell's own U and V, and the gap and moments with them", "method": {"name": "linear response for U and V in r²SCAN, starting from the crystal as relaxed in r²SCAN", "program": "dft", "settings": {"element": "Nb"}, "run_in": "r²SCAN+U+V", "as_run": ["The DFT code calculated U and V by linear response in r²SCAN, without spin and with no atom moved, and repeated that until they were self-consistent."], "by_quantity": ["band gap: r²SCAN with its own U and V"], "in_general": "U, the repulsion within a d shell, and V, that with the ligands' p shells, come from their occupations' response to shifted levels, self-consistently in r²SCAN, on the ground state's structure and magnetic order. A U belongs to its functional and orbitals, here the 2+ ions'. Gaps missed measured ones by 0.4 eV on average in chlorides, bromides and chalcogenides, and 1 in oxides. MnF₂'s is over 3 eV too narrow. The DFT code calculates the states, their responses and each U and V. Our own scripts take means, gaps and orbitals' shares from its outputs, and the middle of any V that it gives only as a range.", "caveats": ["U and V are calculated, but the orbitals on which they act were chosen here partly for giving gaps nearer to some measured ones, perhaps including this crystal's."]}, "notes": ["The DFT code calculated U and V by linear response in r²SCAN, without spin and with no atom moved, and repeated that until they were self-consistent."], "structure": {"cell": {"a": 5.503, "b": 5.579, "c": 15.452}, "sites": [["Na", "4c", 0.2582, 0.25, 0], ["Na", "4d", 0.2598, 0.2034, 0.25], ["Nb", "8e", 0.2438, 0.724, 0.1252], ["O", "4c", 0.6827, 0.25, 0], ["O", "4d", 0.1812, 0.7752, 0.25], ["O", "8e", 0.0411, 0.0449, 0.1079], ["O", "8e", 0.4579, 0.0337, 0.6428]], "relaxed_in": "r²SCAN", "starting_structure": "a measured one from the Crystallography Open Database"}, "values": {"mean_U_by_linear_response_in_r²SCAN_in_eV": 4.42, "mean_V_to_the_ligands_by_linear_response_in_r²SCAN_in_eV": 1.4, "band_gap_by_r²SCAN+U+V_in_eV": 3.86, "band_gap_by_r²SCAN+U_with_its_own_U_and_no_V_in_eV": 3.47, "largest_moment_of_an_atom_by_r²SCAN+U+V_in_μB": 0}, "notes_on_the_results": {"notes": ["U: Nb 4.42 eV. V: Nb–O 1.45 eV at 1.88 Å and 1.32 eV at 2.14 Å, with 1.32 to 1.43 eV at lengths between.", "Raising the d levels of one Nb atom drives electrons out of its shell at 0.345 per eV with the potential held, and at 0.154 once the other electrons have responded. U is roughly the difference of those two rates' reciprocals.", "Occupations of the natural d orbitals, out of 1: Nb, 2.69 electrons, 0.33 × 2, 0.23 × 3 of each spin.", "Band gap: U and V give 3.86 eV, the same U alone gives 3.47 eV, and plain r²SCAN gives 2.89 eV.", "Within 0.3 eV of the k-mesh's band edges, the valence band is 98% O p, and the conduction band 94% Nb d and 5% O p. Here d is counted on the 2+ ions' orbitals."]}, "run_times": {"this_calculation": ["r²SCAN+U+V self-consistent Hubbard parameters by DFPT with ground states and bands (40 atoms, 4 k-points, 4-point q-mesh): 7.8 min on 32 vCPUs (AMD EPYC)."]}}